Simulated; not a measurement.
{"formula": "ZrCrGa5", "space_group": "P4/mmm", "property": "magnetic ground state among collinear orders", "method": {"name": "r²SCAN", "program": "dft", "known_error": "On metals of V to Ni other than oxides and halides in our tests, it told rightly whether a magnet has a net moment or is an antiferromagnet in 82 of 96, made strong magnets' net moments 14% too large on average, and gave moments to 13 of 22 that have no magnetic order. Its competing phases and elements may have used any of our builds. Put on one zero, their energies agreed within 0.13 meV per atom in nine of ten, but about one magnetic run in fifty ended in another state."}, "notes": ["The moments are spins alone, and a site's is that within a sphere whose radius is about 0.4 of its atom's shortest bond.", "A label such as Ga2 counts that element's sites, in the structure's order.", "r²SCAN puts the magnetic metals Cr, Fe and Co too low in energy beside many of their compounds, so one that has been made can seem unstable, most of all where that element is among its competing phases.", "Plain r²SCAN's moments in the antiferromagnetic metals that we tested were about right where the measured ones are large, but 1 to 2 μB too high where those are about 2 μB or less. Plain r²SCAN also gives moments, small or large, to many metals that have no magnetic order."], "caution": "Some of these results are doubtful; see the notes after them.", "structure": {"cell": {"a": 4.066, "c": 7.14}, "sites": [["Zr", "1a", 0, 0, 0], ["Cr", "1b", 0, 0, 0.5], ["Ga", "1c", 0.5, 0.5, 0], ["Ga", "4i", 0, 0.5, 0.2921]], "relaxed_in": "r²SCAN", "starting_structure": "a calculated one from the Alexandria database"}, "values": {"magnetic_order": "antiferromagnetic", "kind_of_order_is_decided_in_this_method": false, "net_moment_μB_per_formula_unit": 0.0, "site_moments_μB": {"Zr": [0.11, -0.11, 0.0], "Cr": [2.53, -2.53], "Ga2": [0.04, -0.04]}, "list_of_orders": [{"order": "parallel spins", "energy_meV_per_magnetic_atom": 0}, {"order": "the ground state's order (spins opposed in none of the Cr–Cr pairs at 4.11 Å and half at 7.01 Å)", "energy_meV_per_magnetic_atom": 7.1}, {"order": "spins opposed in none of the Cr–Cr pairs at 4.11 Å and all at 7.01 Å", "energy_meV_per_magnetic_atom": 15.8}, {"order": "spins opposed in half of the Cr–Cr pairs at 4.11 Å and none at 7.01 Å", "energy_meV_per_magnetic_atom": 145}, {"order": "spins opposed in all of the Cr–Cr pairs at 4.11 Å and none at 7.01 Å", "energy_meV_per_magnetic_atom": 271}]}, "ground_state": {"method": "r²SCAN", "program": "dft", "energy_above_hull_meV_per_atom": 52}, "notes_on_the_results": {"notes": ["By their coarse meshes of k-points, the list's energies can be several meV off.", "The magnetic order is undecided, since the lowest states are too close to rank with confidence. One of them has a net moment of 2.3 μB per formula unit, and the values are for another. Spins are parallel out to 5.75 Å, and opposed in half of the Cr–Cr pairs at 7.14 Å and in none at 8.13 Å. The spins form (001) layers 7.1 Å apart, two up and two down.", "This is the lowest state found from eight collinear starts. The list's distances and energies, per Cr, are from rougher runs with fewer k-points, on the structure relaxed from parallel spins. With the two compared states relaxed and with the full k-points, this state lies 0.7 meV per Cr below parallel spins. The list leaves out further states, from +209 up."]}}